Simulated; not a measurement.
{"formula": "Ba3GeO4", "space_group": "Pmn2_1", "property": "spontaneous polarisation and its reversal", "method": {"name": "r²SCAN, by the Berry phase along a path from a relaxed non-polar structure, at 0 K", "program": "The DFT code, with our own scripts for that structure, the path, the branch and the barrier", "known_error": "No measurement tests this route's polarisation, but those of 22 ferroelectric phases were typically 28% from the measured ones in our tests."}, "notes": ["The polarisation by this route is the change from the reference, a non-polar structure halfway to the reversed crystal, on the one branch that the Berry phase follows over 10 points of a path from there to the crystal, which are interpolated and not relaxed. It is the charge that this route carries, and one that moves other atoms, or turns whole molecules, can give another size or the opposite sign.", "The reference was relaxed with its symmetry held, and is given with its own axes, origin and order of sites.", "The reference is the top of the path. Another route could be easier.", "The ideal field comes from the path's steepest slope of the energy against the polarisation, with the whole crystal turning over at once. Real crystals switch at far lower fields, by moving the walls between domains, if they don't break down first.", "Of two far references that were found, DFT was given only the one that a learned potential, PET-OMat, chose after relaxing each itself. No value here is the potential's.", "References were sought only in the crystal's primitive cell. An antipolar order that needs a larger cell wasn't tried, and could lie far lower, even below the crystal.", "The remaining notes are on the crystal's structure and ground state.", "The gap in r²SCAN is typically 20 to 30% too narrow, by our tests."], "caution": "Some of these results are doubtful; see the notes after them.", "structure": {"cell": {"a": 11.171, "b": 5.403, "c": 5.411}, "sites": [["Ba", "2a", 0, 0.2522, 0], ["Ba", "4b", 0.2497, 0.2504, 0.5035], ["Ge", "2a", 0, 0.7278, 0.5251], ["O", "2a", 0, 0.3963, 0.4919], ["O", "2a", 0, 0.7602, 0.8564], ["O", "4b", 0.2301, 0.2546, 0.0121]], "relaxed_in": "r²SCAN", "starting_structure": "a calculated one from the Alexandria database"}, "values": {"spontaneous_polarisation_μC_per_cm2": null, "switching_barrier_upper_bound_meV_per_atom": 61.6, "polar_well_depth_upper_bound_meV_per_atom": 61.6, "ideal_switching_field_upper_bound_MV_per_cm": 48.8, "polarisation_by_this_route_μC_per_cm2": 22.9, "its_components_along_the_axes_μC_per_cm2": {"c": -22.9}, "quanta_between_branches_μC_per_cm2": {"c": 26.5}, "shifts_along_the_polarisation_Å": {"Ba1": 0.5, "Ba2": 0.49, "Ge": 0.37, "O1": -0.75, "O2": -0.13, "O3": 0.44}, "reference_band_gap_eV": 2.26, "reference_energy_above_the_crystal_meV_per_atom": 61.6, "reference_structure": {"space_group": "Pmmn", "origin_choice": 2, "cell": {"a": 5.83, "b": 9.538, "c": 5.359}, "sites": [["Ba", "2a", 0.25, 0.25, 0.1819], ["Ba", "4e", 0.25, 0.5112, 0.7019], ["Ge", "2b", 0.25, 0.75, 0.2133], ["O", "4e", 0.25, 0.513, 0.2126], ["O", "4f", 0.5103, 0.25, 0.5646]]}}, "ground_state": {"method": "r²SCAN", "program": "dft", "energy_above_hull_meV_per_atom": 127, "magnetic_order": "none"}, "notes_on_the_results": {"notes": ["The polarisation is given as this route's and not as the crystal's, since another route gives a different one. On this route the covalently bonded groups keep their own atoms, while on that one they exchange atoms. Other routes on which the groups keep their atoms give other values too.", "The shifts of the crystal's sites run from the reference to the crystal, and are measured from the mean of the O atoms. The largest shift in any direction is 1.18 Å, of O.", "The path has a gap at every point that was calculated.", "Another reference, in space group Pmmn, lies 131 meV per atom above the crystal. Its unrelaxed path's barrier is 131 meV per atom. By that route the polarisation would be 30.2 μC/cm² along +c, since other atoms end in other places, and so more or less charge is carried across the crystal.", "Another reference, in space group I4/mmm, lies 308 meV per atom above the crystal. Its unrelaxed path's barrier is 308 meV per atom. By that route the polarisation would be 30.2 μC/cm² along +c, since other atoms end in other places, and so more or less charge is carried across the crystal.", "Another reference, in space group P4_2/mnm, lies 393 meV per atom above the crystal. Its unrelaxed path's barrier is 393 meV per atom. By that route the polarisation would be 75.9 μC/cm² along −c, since other atoms end in other places, and so more or less charge is carried across the crystal.", "The search went on to far references, which take a large shear, or a shift of over 1.2 Å for some atom or 0.56 Å as a root mean square. Their paths' values are printed only for comparison, since a real crystal may well not switch by so long a route.", "A far one, in space group Fmmm, lies 568 meV per atom above the crystal. Its unrelaxed path's barrier is 568 meV per atom, and it carries 22.9 μC/cm².", "References in which each separate covalent group keeps its own atoms were tried too."]}, "run_times": {"this_property": ["r²SCAN relaxation, 6 runs (16 atoms): from 17 s (36 k-points, 2 steps) to 38 s (32 k-points, 9 steps) on 4 vCPUs, summing to 2.5 min.", "r²SCAN relaxation, 3 runs (16 atoms): from 13 s (144 k-points, 2 steps) to 26 s (36 k-points, 12 steps) on 16 vCPUs (AMD EPYC), summing to 54 s.", "r²SCAN single point, 6 runs: from 9 s (8 atoms, 245 k-points) to 28 s (16 atoms, 144 k-points) on 4 vCPUs, summing to 1.9 min.", "r²SCAN single point with band energies, 10 runs: from 6 s (8 atoms, 75 k-points, bands at 19 k-points) to 95 s (16 atoms, 36 k-points, bands at 74 k-points) on 4 vCPUs, summing to 4.0 min.", "r²SCAN single point with band energies, 2 runs: 12 s (8 atoms, 144 k-points, bands at 232 k-points) and 15 s (16 atoms, 36 k-points, bands at 73 k-points) on 16 vCPUs (AMD EPYC).", "r²SCAN single point with Berry-phase polarisation, 30 runs (16 atoms): from 42 s (75 k-points) to 4.3 min (144 k-points) on 4 vCPUs, summing to 64 min.", "r²SCAN single point with Berry-phase polarisation, 11 runs (16 atoms, 196 k-points): 50 s to 2.0 min each on 16 vCPUs (AMD EPYC), summing to 14 min.", "The learned potential PET-OMat, screening of polarisation-switching paths (16 atoms, 2 paths): 30 s on 4 vCPUs (AMD EPYC).", "Together these used 9.1 vCPU-hours."]}}